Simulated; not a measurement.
{"formula": "K3Y2AcSe6", "space_group": "C2/m", "property": "orbital make-up of the electronic states", "method": {"name": "r²SCAN+rVV10, with Löwdin's projections of the states", "program": "our DFT code", "known_error": "In our tests on 61 crystals, our DFT code and VASP agreed within 0.05 eV on a centre and 1 point on a share nine times in ten, but another choice of orbitals often changes a share by 10 to 60% of itself, and typically moves a centre by 0.1 eV, or by 0.3 for an early metal's d and 0.7 for a metal's p."}, "notes": ["Our DFT code projects the states on free atoms' orbitals, made orthogonal by Löwdin's method, and our own script averages over energy, so counts and shares are approximate.", "A shell's centre is the mean energy of the middle 80% of its filled states, over all its element's atoms, and its marks are the means around their 10% and 90% points. Its count includes its share of the bonds, so a formally empty shell has one too.", "Energies are from the valence-band top, and states are counted down to −12 eV, or −17 for K 3p, Y 4d, Ac 6d and Se 4p. A shell may have gaps between its marks, so its centre is a mean and needn't be a level. Weight in a distant band can pull a mark far out, and the centre too.", "The shares of the highest filled and the lowest empty state are means over any states that are degenerate with them. Those within 0.3 eV can differ, since a flatter band nearby can outweigh that state.", "The rest of the states lies in shells that aren't named, such as most elements' outer s, or in no orbital, as between the atoms. Most metals' empty p shells aren't projected on, so their neighbours' counts and shares take in part of that weight.", "The d shells of Y and Ac are wide enough to take in part of the neighbours' states, so their weight in the filled states can be too high.", "The f shell of Ac is empty in the free atom, so its count is mixed in from other states, and its weight in the filled states depends much on the projection.", "These states are calculated without spin–orbit coupling, which would split Se 4p.", "The remaining notes are on the crystal's structure and ground state.", "The gap in r²SCAN+rVV10 is typically 20 to 30% too narrow, by our tests.", "With spin–orbit coupling a gap in r²SCAN+rVV10 is usually too narrow, so it needn't be nearer the real one than the gap without."], "values": {"filled_shells": {"K 3p": {"electrons_per_atom": 6.0, "centre_eV": -12.96, "lower_mark_eV": -13.1, "upper_mark_eV": -12.8}, "Y 4d": {"electrons_per_atom": 1.7, "centre_eV": null, "lower_mark_eV": null, "upper_mark_eV": -0.9}, "Ac 6d": {"electrons_per_atom": 1.8, "centre_eV": null, "lower_mark_eV": null, "upper_mark_eV": -0.9}, "Ac 5f": {"electrons_per_atom": 0.5, "centre_eV": -2.08, "lower_mark_eV": -10.6, "upper_mark_eV": -0.3}, "Se 4p": {"electrons_per_atom": 4.9, "centre_eV": -1.3, "lower_mark_eV": -2.4, "upper_mark_eV": -0.4}}, "shares_within_0.3_eV_of_the_valence_band_top_percent": {"Se 4p": 92, "Ac 5f": 3, "Y 4d": 1, "Ac 6d": 1, "the rest": 2}, "shares_within_0.3_eV_of_the_conduction_band_bottom_percent": {"Y 4d": 50, "Ac 6d": 26, "Se 4p": 8, "Ac 5f": 1, "the rest": 15}, "shares_of_the_highest_filled_state_percent": {"Se 4p": 94, "Ac 5f": 4, "the rest": 2}, "shares_of_the_lowest_empty_state_percent": {"Y 4d": 51, "Ac 6d": 27, "Se 4p": 6, "the rest": 16}}, "structure": {"cell": {"a": 7.458, "b": 12.923, "c": 7.97, "beta": 108.29}, "sites": [["K", "2a", 0, 0, 0], ["K", "4g", 0, 0.3367, 0], ["Y", "4h", 0, 0.167, 0.5], ["Ac", "2d", 0, 0.5, 0.5], ["Se", "4i", 0.2186, 0, 0.7117], ["Se", "8j", 0.2472, 0.3238, 0.7121]], "relaxed_in": "r²SCAN+rVV10", "starting_structure": "a calculated one from the Alexandria database"}, "ground_state": {"method": "r²SCAN+rVV10", "program": "our DFT code", "energy_above_hull_meV_per_atom": 15, "magnetic_order": "none"}, "notes_on_the_results": {"notes": ["Part of Y 4d lies far down, among the s bands, which pull its lower mark down to −10.1 eV, and can pull its centre too, which comes out at −2.33 eV, so neither is given as a value.", "Part of Ac 6d lies far down, among the s bands, which pull its lower mark down to −11.4 eV, and can pull its centre too, which comes out at −2.99 eV, so neither is given as a value.", "The highest energy at which K 3p holds most of the states is −12.83 eV, and the next band begins 0.95 eV above that."]}, "run_times": {"this_property": ["Our DFT code, r²SCAN+rVV10 single point with density of states (12 atoms, 4×4×4 k-mesh, 648-point k-mesh for the density of states): 38 s on 16 vCPUs (AMD EPYC)."]}}